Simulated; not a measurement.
{"material": "NiAl(110) on Sc-ended ScB₂(11−21) (aluminium diboride structure)", "family": "metal films on borides", "design": {"metal": "NiAl(110)", "substrate": "ScB2(11-21):Sc"}, "interface": "NiAl(110) on Sc-ended ScB₂(11−21) (aluminium diboride structure)", "metal_structure": "caesium chloride", "model": "A clean film on a clean face, at 0 K. It is strained to a common cell with at least six of its atoms to a layer, and never to a smaller one or a multiple of that, even where the two lattices match, so it usually meets the face at many different sites. The work of adhesion is the work to part them, or twice the metal's surface energy if that is less. The contact angle follows from it by the Young–Dupré equation.", "method": "r²SCAN+rVV10 with PAW at 450 eV, in the DFT code. The learned potential PET-MAD searched for the face's reconstruction and the film's placing, and DFT relaxed the lowest that it found, with the ceramic's lower half held and the film's outer layers rigid. There is no dipole correction. Each material's crystal and surface energy, and an insulator's band edges, were calculated once beforehand, and aren't among this design's timed runs.", "check_against_measurements": {"summary": "The work of adhesion was compared with published wetting, mostly read at second hand (Samsonov 1973, Passerone 2006 and 2007, and others). Nearly all is of liquid drops, whose works were divided by 0.78, the median ratio of the liquids' measured tensions to the calculated surface energies. On 18 pairs, changes were 1.21 J/m² off, against 1.36 for predicting none. All 18 were calculated to wet fully, though 13 were measured at over 90°, perhaps on oxidised faces. Each value is then twice the metal's surface energy, whatever the substrate. With one disputed pair, Cu on TiB₂, the method is no better than predicting no change. The height is unchecked. Those pairs are all on TiB₂, ZrB₂ and HfB₂, so the other borides are unchecked, as are films of Sb, Bi and compounds.", "properties": {"work of adhesion": {"bar": "missed, with an error in a change of 1.21 J/m² where at most 0.45 was allowed, and 55% of signs right where 80% were needed", "least_change_taken_as_resolved": "1.3 J/m²"}}}, "warnings": ["This face's ending names its highest atoms, or an ionic crystal's highest cation, which needn't make up its whole outer plane.", "The film is perfectly ordered, and none of its elements is let gather at a face. Its contact angle is only formal."], "work_of_adhesion_J_per_m2": 2.14, "work_to_part_J_per_m2": 2.14, "work_to_part_before_sides_relax_J_per_m2": 3.5, "work_to_part_by_PET_MAD_J_per_m2": 1.61, "given_back_as_sides_relax_J_per_m2": {"film": 1.24, "ceramic": 0.12}, "contact_angle_degrees": 86, "metal_surface_energy_J_per_m2": 2.0, "ceramic_surface_energy_mean_of_both_faces_J_per_m2": 3.21, "first_layer_above_highest_ceramic_atom_angstrom": 1.7, "first_layer_to_nearest_ceramic_atom": {"Al–B": {"least_angstrom": 2.32, "mean_angstrom": 2.87, "film_atoms": 7, "film_atoms_near_the_least": 3, "near_means_within_angstrom": 0.35}, "Al–Sc": {"least_angstrom": 2.5, "mean_angstrom": 2.83, "film_atoms": 7, "film_atoms_near_the_least": 3, "near_means_within_angstrom": 0.35}, "Ni–B": {"least_angstrom": 2.05, "mean_angstrom": 2.68, "film_atoms": 7, "film_atoms_near_the_least": 4, "near_means_within_angstrom": 0.35}, "Ni–Sc": {"least_angstrom": 2.34, "mean_angstrom": 2.64, "film_atoms": 7, "film_atoms_near_the_least": 3, "near_means_within_angstrom": 0.35}}, "in_the_top_angstrom_of_a_cell_of_the_bare_face": "1 Sc and 2 B", "area_angstrom2": 83.8, "film_principal_strains": [0.0665, -0.0279], "angle_as_laid_between_film_shortest_in_plane_bond_and_face_shortest_repeat_degrees": 14.4, "k_mesh": [3, 3, 1], "crystals": ["ScB₂ is indexed in P6/mmm, with a = 3.139 Å, c = 3.518 Å, as DFT relaxed it. It started from the Crystallography Open Database's entry 1510831, which PET-MAD relaxed first.", "NiAl is indexed in Pm-3m, with a = 2.857 Å, as DFT relaxed it. It started from the Crystallography Open Database's entry 9008802, which PET-MAD relaxed first."], "structure_relaxed_by_PET_MAD": {"cell_angstrom": [[-1.556, 8.885, 0.0], [-9.43, 0.0, 0.0], [0.0, 0.0, 26.694]], "elements": ["B", "B", "B", "B", "B", "B", "B", "B", "Sc", "Sc", "Sc", "Sc", "B", "B", "B", "B", "B", "B", "B", "B", "Sc", "Sc", "Sc", "Sc", "B", "B", "B", "B", "B", "B", "B", "B", "Sc", "Sc", "Sc", "Sc", "B", "B", "B", "B", "B", "B", "B", "B", "Sc", "Sc", "Sc", "Sc", "B", "B", "B", "B", "B", "B", "B", "B", "Sc", "Sc", "Sc", "Sc", "B", "B", "B", "B", "B", "B", "B", "B", "Sc", "Sc", "Sc", "Sc", "Al", "Al", "Al", "Al", "Al", "Al", "Al", "Ni", "Ni", "Ni", "Ni", "Ni", "Ni", "Ni", "Al", "Al", "Al", "Al", "Al", "Al", "Al", "Ni", "Ni", "Ni", "Ni", "Ni", "Ni", "Ni", "Al", "Al", "Al", "Al", "Al", "Al", "Al", "Ni", "Ni", "Ni", "Ni", "Ni", "Ni", "Ni", "Al", "Al", "Al", "Al", "Al", "Al", "Al", "Ni", "Ni", "Ni", "Ni", "Ni", "Ni", "Ni"], "positions_angstrom": [[-4.25, 4.597, 5.5], [-1.115, 0.154, 5.5], [-8.965, 4.597, 5.5], [-5.83, 0.154, 5.5], [-6.5, 7.785, 5.5], [-3.365, 3.343, 5.5], [-1.785, 7.785, 5.5], [-8.08, 3.343, 5.5], [-6.717, 5.244, 5.827], [-3.581, 0.801, 5.827], [-2.002, 5.244, 5.827], [-8.296, 0.801, 5.827], [-5.496, 7.199, 6.68], [-2.361, 2.756, 6.68], [-10.211, 7.199, 6.68], [-7.076, 2.756, 6.68], [-4.466, 5.739, 6.68], [-1.33, 1.297, 6.68], [-9.18, 5.739, 6.68], [-6.045, 1.297, 6.68], [-3.173, 7.745, 7.423], [-9.467, 3.302, 7.423], [-7.888, 7.745, 7.423], [-4.752, 3.302, 7.423], [-3.388, 5.36, 8.109], [-0.253, 0.918, 8.109], [-8.103, 5.36, 8.109], [-4.968, 0.918, 8.109], [-5.492, 8.341, 8.108], [-2.356, 3.898, 8.108], [-10.207, 8.341, 8.108], [-7.071, 3.898, 8.108], [-5.76, 5.918, 8.812], [-2.624, 1.475, 8.812], [-1.045, 5.918, 8.812], [-7.34, 1.475, 8.812], [-4.445, 7.95, 9.542], [-1.322, 3.499, 9.556], [-9.16, 7.945, 9.548], [-6.032, 3.492, 9.544], [-3.41, 6.473, 9.539], [-9.706, 2.036, 9.56], [-8.131, 6.472, 9.537], [-4.994, 2.027, 9.567], [-2.081, 8.511, 10.22], [-8.402, 4.061, 10.247], [-6.802, 8.508, 10.236], [-3.678, 4.054, 10.258], [-7.09, 6.085, 10.95], [-3.972, 1.648, 11.019], [-2.374, 6.096, 10.97], [-8.68, 1.663, 10.996], [-6.047, 4.596, 10.954], [-2.898, 0.169, 10.989], [-1.338, 4.609, 10.982], [-7.609, 0.155, 10.993], [-4.723, 6.647, 11.697], [-1.622, 2.197, 11.804], [-9.446, 6.636, 11.778], [-6.334, 2.192, 11.816], [-3.339, 8.619, 12.282], [-9.754, 4.181, 12.334], [-8.064, 8.597, 12.336], [-5.002, 4.191, 12.301], [-2.395, 7.252, 12.286], [-8.723, 2.826, 12.38], [-7.104, 7.219, 12.271], [-4.023, 2.802, 12.43], [-7.334, 4.782, 12.978], [-4.14, 0.288, 13.038], [-2.693, 4.852, 13.048], [-8.892, 0.406, 12.993], [-5.365, 6.192, 14.98], [-3.173, 2.441, 14.902], [-2.947, 7.525, 14.575], [-7.902, 5.264, 15.434], [-5.869, 1.18, 15.052], [-10.07, 3.663, 14.655], [-9.74, 8.697, 15.407], [-5.037, 8.775, 15.339], [-3.048, 5.04, 15.376], [-1.043, 1.101, 15.088], [-7.88, 7.508, 14.185], [-5.241, 3.55, 14.276], [-10.12, 6.269, 15.066], [-7.952, 2.514, 14.841], [-6.424, 8.177, 17.105], [-4.391, 4.347, 17.117], [-3.848, 9.514, 17.19], [-8.859, 6.963, 17.19], [-6.798, 3.149, 17.02], [-1.824, 5.699, 17.19], [-9.264, 1.891, 17.046], [-4.131, 6.924, 17.068], [-2.074, 3.144, 17.062], [-11.139, 8.209, 17.187], [-6.553, 5.681, 17.27], [-4.54, 1.838, 17.07], [-9.087, 4.358, 17.17], [-8.581, 9.574, 17.23], [-5.349, 6.312, 19.174], [-3.335, 2.505, 19.174], [-2.877, 7.582, 19.174], [-7.821, 5.043, 19.174], [-5.807, 1.235, 19.174], [-10.293, 3.774, 19.174], [-9.835, 8.851, 19.174], [-5.12, 8.851, 19.174], [-3.106, 5.043, 19.174], [-1.092, 1.235, 19.174], [-7.592, 7.582, 19.174], [-5.578, 3.774, 19.174], [-10.064, 6.312, 19.174], [-8.05, 2.505, 19.174], [-6.356, 8.216, 21.194], [-4.342, 4.409, 21.194], [-3.884, 9.486, 21.194], [-8.828, 6.947, 21.194], [-6.814, 3.139, 21.194], [-1.87, 5.678, 21.194], [-9.286, 1.87, 21.194], [-4.113, 6.947, 21.194], [-2.099, 3.139, 21.194], [-11.071, 8.216, 21.194], [-6.585, 5.678, 21.194], [-4.571, 1.87, 21.194], [-9.057, 4.408, 21.194], [-8.599, 9.486, 21.194]]}, "structure_relaxed_by_DFT": {"cell_angstrom": [[-1.556, 8.885, 0.0], [-9.43, 0.0, 0.0], [0.0, 0.0, 26.694]], "elements": ["B", "B", "B", "B", "B", "B", "B", "B", "Sc", "Sc", "Sc", "Sc", "B", "B", "B", "B", "B", "B", "B", "B", "Sc", "Sc", "Sc", "Sc", "B", "B", "B", "B", "B", "B", "B", "B", "Sc", "Sc", "Sc", "Sc", "B", "B", "B", "B", "B", "B", "B", "B", "Sc", "Sc", "Sc", "Sc", "B", "B", "B", "B", "B", "B", "B", "B", "Sc", "Sc", "Sc", "Sc", "B", "B", "B", "B", "B", "B", "B", "B", "Sc", "Sc", "Sc", "Sc", "Al", "Al", "Al", "Al", "Al", "Al", "Al", "Ni", "Ni", "Ni", "Ni", "Ni", "Ni", "Ni", "Al", "Al", "Al", "Al", "Al", "Al", "Al", "Ni", "Ni", "Ni", "Ni", "Ni", "Ni", "Ni", "Al", "Al", "Al", "Al", "Al", "Al", "Al", "Ni", "Ni", "Ni", "Ni", "Ni", "Ni", "Ni", "Al", "Al", "Al", "Al", "Al", "Al", "Al", "Ni", "Ni", "Ni", "Ni", "Ni", "Ni", "Ni"], "positions_angstrom": [[-4.25, 4.597, 5.5], [-1.115, 0.154, 5.5], [-8.965, 4.597, 5.5], [-5.83, 0.154, 5.5], [-6.5, 7.785, 5.5], [-3.365, 3.343, 5.5], [-1.785, 7.785, 5.5], [-8.08, 3.343, 5.5], [-6.717, 5.244, 5.827], [-3.581, 0.801, 5.827], [-2.002, 5.244, 5.827], [-8.296, 0.801, 5.827], [-5.496, 7.199, 6.68], [-2.361, 2.756, 6.68], [-10.211, 7.199, 6.68], [-7.076, 2.756, 6.68], [-4.466, 5.739, 6.68], [-1.33, 1.297, 6.68], [-9.18, 5.739, 6.68], [-6.045, 1.297, 6.68], [-3.173, 7.745, 7.423], [-9.467, 3.302, 7.423], [-7.888, 7.745, 7.423], [-4.752, 3.302, 7.423], [-3.388, 5.36, 8.109], [-0.253, 0.918, 8.109], [-8.103, 5.36, 8.109], [-4.968, 0.918, 8.109], [-5.492, 8.341, 8.108], [-2.356, 3.898, 8.108], [-10.207, 8.341, 8.108], [-7.071, 3.898, 8.108], [-5.76, 5.918, 8.812], [-2.624, 1.475, 8.812], [-1.045, 5.918, 8.812], [-7.34, 1.475, 8.812], [-4.445, 7.946, 9.53], [-1.323, 3.507, 9.54], [-9.16, 7.94, 9.523], [-6.037, 3.496, 9.53], [-3.412, 6.47, 9.541], [-9.709, 2.031, 9.541], [-8.132, 6.46, 9.54], [-4.993, 2.023, 9.54], [-2.087, 8.5, 10.226], [-8.406, 4.058, 10.265], [-6.793, 8.495, 10.226], [-3.684, 4.055, 10.254], [-7.088, 6.065, 10.986], [-3.948, 1.65, 10.983], [-2.365, 6.099, 10.974], [-8.672, 1.656, 10.96], [-6.058, 4.596, 10.963], [-2.88, 0.168, 10.96], [-1.342, 4.622, 10.974], [-7.599, 0.16, 10.947], [-4.714, 6.624, 11.744], [-1.614, 2.214, 11.81], [-9.421, 6.632, 11.788], [-6.325, 2.192, 11.768], [-3.358, 8.64, 12.284], [-9.741, 4.173, 12.323], [-8.05, 8.631, 12.242], [-4.992, 4.179, 12.285], [-2.333, 7.236, 12.372], [-8.687, 2.792, 12.37], [-7.072, 7.221, 12.307], [-3.991, 2.796, 12.369], [-7.296, 4.7, 13.037], [-4.155, 0.299, 12.974], [-2.673, 4.853, 13.013], [-8.89, 0.364, 12.909], [-5.85, 6.659, 14.778], [-3.33, 2.544, 14.669], [-3.386, 7.84, 14.466], [-8.602, 5.805, 15.098], [-6.041, 1.396, 14.852], [-10.158, 3.675, 14.57], [-9.98, 8.978, 15.35], [-5.387, 9.08, 15.292], [-3.658, 5.523, 15.062], [-1.268, 1.247, 14.865], [-8.057, 7.867, 14.148], [-5.33, 3.766, 14.333], [-10.695, 6.838, 14.398], [-8.161, 2.414, 14.496], [-6.833, 8.512, 16.922], [-4.711, 4.679, 16.899], [-4.132, 9.878, 16.98], [-9.212, 7.274, 17.055], [-7.099, 3.536, 16.537], [-2.134, 5.968, 16.787], [-9.558, 2.153, 16.839], [-4.518, 7.245, 16.888], [-2.362, 3.508, 16.698], [-11.551, 8.438, 16.913], [-6.972, 5.992, 16.924], [-4.8, 2.219, 16.802], [-9.362, 4.602, 16.917], [-8.862, 10.062, 16.996], [-5.678, 6.618, 18.914], [-3.664, 2.81, 18.914], [-3.206, 7.888, 18.914], [-8.15, 5.349, 18.914], [-6.136, 1.541, 18.914], [-10.622, 4.08, 18.914], [-10.164, 9.157, 18.914], [-5.449, 9.157, 18.914], [-3.435, 5.349, 18.914], [-1.421, 1.541, 18.914], [-7.921, 7.888, 18.914], [-5.907, 4.08, 18.914], [-10.393, 6.618, 18.914], [-8.379, 2.81, 18.914], [-6.685, 8.522, 20.934], [-4.671, 4.714, 20.934], [-4.214, 9.792, 20.934], [-9.157, 7.253, 20.934], [-7.143, 3.445, 20.934], [-2.199, 5.984, 20.934], [-9.615, 2.176, 20.934], [-4.442, 7.253, 20.934], [-2.428, 3.445, 20.934], [-11.4, 8.522, 20.934], [-6.914, 5.984, 20.934], [-4.9, 2.176, 20.934], [-9.386, 4.714, 20.934], [-8.928, 9.791, 20.934]]}, "run_times": ["search of a film's placings with PET-MAD (128 atoms): 99 s on 16 vCPUs (AMD EPYC).", "r²SCAN+rVV10 relaxation of a slab, 5 runs (56 to 128 atoms): 45 to 872 s each on 16 vCPUs (AMD EPYC)."]}